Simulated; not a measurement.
{"formula": "LaNi6Si4", "space_group": "P-6m2", "property": "relaxed structure and formation energy", "method": {"name": "r²SCAN", "program": "dft", "known_error": "On alloys and other crystals with few anions or none in our tests, it missed measured formation enthalpies by 0.05 eV per atom and volumes by 1.5% on average. Its competing phases and elements may have used one too. Put on one zero, their energies agreed within 0.13 meV per atom in nine of ten, but about one magnetic run in fifty ended in another state."}, "notes": ["A learned potential took the relaxation's first steps, and DFT finished it. No distortion of lower symmetry was looked for, except any that an order of spins or orbitals brings, so the crystal may be unstable against one.", "The hull is built from a list of measured and predicted phases of these elements, in the same method. Most of those were relaxed by a learned potential and then loosely by DFT, which in a few left the potential's cell as it was.", "In our tests the cohesive energies of 22 transition metals missed by 0.4 eV per atom on average, and a compound carries its elements' errors in proportion.", "The states at the Fermi level are averaged over about 0.1 eV.", "A label such as Ni1 counts that element's sites, in the structure's order.", "The formation energy is relative to double hcp La, ferromagnetic fcc Ni and diamond Si.", "Our list of phases has no other structure of this formula, so none was compared."], "values": {"formation_energy_eV_per_atom": -0.609, "energy_above_hull_meV_per_atom": 49, "cohesive_energy_eV_per_atom": 5.2, "band_gap_eV": 0.0, "states_at_fermi_level_per_eV_per_atom": 0.54, "unenhanced_sommerfeld_coefficient_mJ_per_K2_per_mol_of_atoms": 1.28, "density_g_per_cm3": 7.01, "volume_Å3_per_atom": 12.99, "magnetic_order": "none", "dimensions_of_bonding": 3, "is_polar": false, "nearest_neighbours_Å": {"Ni–Si": 2.32, "La–Si": 2.99}, "neighbours": {"La": "6 Si at 2.99 Å, 12 Ni (6 at 3.03 and 6 at 3.33 Å) and 2 La at 3.77 Å", "Ni1": "5 Si (1 at 2.32 and 4 at 2.41 Å), 6 Ni (2 at 2.61 and 4 at 2.77 Å) and 2 La at 3.33 Å", "Ni2": "4 Si (2 at 2.34 and 2 at 2.38 Å), 6 Ni (2 at 2.51 and 4 at 2.77 Å) and 2 La at 3.03 Å", "Si1": "9 Ni (3 at 2.32 and 6 at 2.38 Å)", "Si2": "6 Ni (2 at 2.34 and 4 at 2.41 Å), 2 Si at 2.60 Å and 2 La at 2.99 Å"}, "lowest_mixture_of_other_formulas": [{"formula": "LaNi5Si3", "space_group": "Cmcm", "share_of_atoms": 0.818, "formation_energy_eV_per_atom": -0.698, "structure_is_from": "Alexandria"}, {"formula": "NiSi", "space_group": "Pnma", "share_of_atoms": 0.182, "formation_energy_eV_per_atom": -0.475, "structure_is_from": "the Materials Project"}], "energy_above_that_mixture_meV_per_atom": 49}, "structure": {"cell": {"a": 6.617, "c": 3.769}, "sites": [["La", "1a", 0, 0, 0], ["Ni", "3j", 0.5354, 0.4646, 0], ["Ni", "3k", 0.207, 0.793, 0.5], ["Si", "1c", "1/3", "2/3", 0], ["Si", "3k", 0.7979, 0.2021, 0.5]], "relaxed_in": "r²SCAN", "before_relaxation": {"source": "a calculated one from the Alexandria database", "space_group": "P-6m2", "cell": {"a": 6.674, "c": 3.788}, "sites": [["La", "1a", 0, 0, 0], ["Ni", "3j", 0.5354, 0.4646, 0], ["Ni", "3k", 0.2062, 0.7938, 0.5], ["Si", "1c", "1/3", "2/3", 0], ["Si", "3k", 0.7988, 0.2012, 0.5]]}}, "notes_on_the_results": {"notes": ["The relaxed crystal is itself among the listed phases, one from Alexandria.", "No lower state came from starting with parallel or opposed spins."]}, "run_times": {"relaxation_and_ground_state": ["The learned potential PET-OMat, first guess at the structure, which DFT may not use (11 atoms): 9 s on 4 vCPUs (AMD EPYC).", "r²SCAN single point, 13 runs: from 8 s (11 atoms, 360 k-points, light settings) to 98 s (22 atoms, 180 k-points, spin-polarised, light settings) on 4 vCPUs, summing to 7.5 min.", "r²SCAN relaxation (11 atoms, 360 k-points, 5 steps): 36 s on 4 vCPUs (Intel Xeon).", "r²SCAN single point with band energies (11 atoms, 396 k-points, bands at 144 k-points): 27 s on 4 vCPUs (AMD EPYC 9R45).", "Together these used 35 vCPU-minutes."]}}